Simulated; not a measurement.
{"formula": "Ca2La5Si2", "space_group": "Cmce", "property": "orbital make-up of the electronic states", "method": {"name": "r²SCAN, with Löwdin's projections of the states", "program": "our DFT code", "known_error": "In our tests on 61 crystals, our DFT code and VASP agreed within 0.05 eV on a centre and 1 point on a share nine times in ten, but another choice of orbitals often changes a share by 10 to 60% of itself, and typically moves a centre by 0.1 eV, or by 0.3 for an early metal's d and 0.7 for a metal's p."}, "notes": ["Our DFT code projects the states on free atoms' orbitals, made orthogonal by Löwdin's method, and our own script averages over energy, so counts and shares are approximate.", "A shell's centre is the mean energy of the middle 80% of its filled states, over all its element's atoms, and its marks are the means around their 10% and 90% points. Its count includes its share of the bonds, so a formally empty shell has one too.", "Energies are from the Fermi level, and states are counted down to −12 eV, or −17 for La 5d and Si 3p. A shell may have gaps between its marks, so its centre is a mean and needn't be a level. Weight in a distant band can pull a mark far out, and the centre too.", "Densities of states are of both spins, and are converged to about 5%, except beside narrow peaks and in dips. Those at the Fermi level are averaged over about 0.1 eV, so beside a steep edge they take in its tail.", "The rest of the states lies in shells that aren't named, such as most elements' outer s, or in no orbital, as between the atoms. Most metals' empty p shells aren't projected on, so their neighbours' counts and shares take in part of that weight.", "The empty d shell of Ca is projected on for the shares, and not for the counts.", "The d shells of Ca and La are wide enough to take in part of the neighbours' states, so their weight in the filled states and at the Fermi level can be too high.", "The f shell of La is empty in the free atom, so its count is mixed in from other states, and its weight in the filled states and at the Fermi level depends much on the projection.", "The remaining notes are on the crystal's structure and ground state.", "r²SCAN can give a metal moments that are too large, or that the real one lacks, and can choose the wrong order."], "caution": "The crystal's structure or ground state is in some doubt; see the notes after the results.", "values": {"filled_shells": {"La 5d": {"electrons_per_atom": 2.3, "centre_eV": -1.18, "lower_mark_eV": -4.0, "upper_mark_eV": -0.2}, "La 4f": {"electrons_per_atom": 0.1, "centre_eV": -0.99, "lower_mark_eV": -3.4, "upper_mark_eV": -0.1}, "Si 3p": {"electrons_per_atom": 2.8, "centre_eV": -2.08, "lower_mark_eV": -4.0, "upper_mark_eV": -0.7}}, "states_at_the_fermi_level_per_eV_per_atom": 0.82, "mean_states_per_eV_per_atom_in_ranges_from_the_fermi_level": {"−1.5 to 0 eV": 0.92, "−0.3 to 0 eV": 1.13, "0 to 0.3 eV": 0.99, "0 to 1.5 eV": 1.34}, "shares_at_the_fermi_level_percent": {"La 5d": 66, "Ca 3d": 11, "La 4f": 5, "Si 3p": 5, "the rest": 13}, "states_at_the_fermi_level_per_eV_per_atom_of_its_element": {"Ca 3d": 0.41, "La 5d": 0.96, "La 4f": 0.08, "Si 3p": 0.18}}, "structure": {"cell": {"a": 20.781, "b": 7.86, "c": 7.855}, "sites": [["Ca", "8d", 0.2326, 0, 0], ["La", "4a", 0, 0, 0], ["La", "16g", 0.1023, 0.1821, 0.3201], ["Si", "8f", 0, 0.1107, 0.6119]], "relaxed_in": "r²SCAN", "starting_structure": "a calculated one from the Alexandria database"}, "ground_state": {"method": "r²SCAN", "program": "our DFT code", "energy_above_hull_meV_per_atom": 82, "magnetic_order": "antiferromagnetic", "kind_of_order_is_decided_in_this_method": false}, "notes_on_the_results": {"notes": ["Within 1.5 eV of the Fermi level the density of states, per eV and atom and averaged over about 0.1 eV, is highest (1.87) at the upper end of that range. Within 1.5 eV of the Fermi level it is lowest (0.51) at −1.20 eV.", "The remaining notes are on the crystal's structure and ground state.", "The magnetic order is undecided, since the lowest states are too close to rank with confidence.", "In its magnetic order, a distortion shifts atoms by up to 0.03 Å, which is averaged out in the structure that is given."]}, "run_times": {"this_property": ["Our DFT code, r²SCAN single point with density of states, with its SCF unconverged, 2 runs (36 atoms, 4×4×4 k-mesh, 252-point k-mesh for the density of states, spin-polarised): 33 to 48 min each on 16 vCPUs (Intel Xeon).", "Our DFT code, r²SCAN single point with density of states, 2 runs (36 atoms, 4×4×4 k-mesh, 252-point k-mesh for the density of states, spin-polarised): 27 to 33 min each on 32 vCPUs (Intel Xeon).", "Together these used 54 vCPU-hours.", "Of these, the runs added for the analysis of the shells (methods run: r²SCAN) used 27 vCPU-hours.", "Of these, the runs added for the analysis of the Fermi level (methods run: r²SCAN) used 27 vCPU-hours.", "A calculation may also rest on runs that weren't added for it."]}}